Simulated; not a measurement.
{"formula": "Ag3SbS4", "space_group": "Pmn2_1", "property": "effective masses", "method": {"name": "r²SCAN without spin–orbit coupling or phonons, as the bare bands' conductivity masses, averaged over each edge's carriers at 300 K", "program": "The DFT code and BoltzTraP2 26.3.1"}, "notes": ["A carrier's mass is the harmonic mean over directions.", "The distance to the next band is the least at one k-point, among the states within 0.1 eV of the edge.", "The remaining notes are on the crystal's structure and ground state.", "r²SCAN puts Cu's and Ag's filled d levels too high, so such a compound's gap is typically 0.6 to 1.1 eV too narrow, and can close."], "caution": "Some of these results are doubtful; see the notes after them.", "values": {"electron_mass_mₑ": 0.15, "electron_masses_by_direction_mₑ": {"along a": 0.14, "along b": 0.15, "along c": 0.15}, "electron_density_of_states_mass_mₑ": 0.13, "effective_density_of_conduction_states_at_300_K_per_cm3": 1.2e+18, "conduction_bottom_at": "Γ", "distance_to_the_next_conduction_band_eV": 0.75, "hole_mass_mₑ": 0.97, "hole_masses_by_direction_mₑ": {"along a": 0.5, "along b": 1.8, "along c": 1.9}, "hole_density_of_states_mass_mₑ": 1.2, "effective_density_of_valence_states_at_300_K_per_cm3": 3.3e+19, "valence_top_at": "Γ", "distance_to_the_next_valence_band_eV": 0.01}, "structure": {"cell": {"a": 8.063, "b": 7.106, "c": 6.762}, "sites": [["Ag", "2a", 0, 0.1532, 0], ["Ag", "4b", 0.2424, 0.3209, 0.4792], ["Sb", "2a", 0, 0.8233, 0.4928], ["S", "2a", 0, 0.1339, 0.6206], ["S", "2a", 0, 0.8206, 0.1428], ["S", "4b", 0.2404, 0.6618, 0.6065]], "relaxed_in": "r²SCAN", "starting_structure": "a calculated one from the Open Quantum Materials Database"}, "ground_state": {"method": "r²SCAN", "program": "dft", "energy_above_hull_meV_per_atom": 9, "magnetic_order": "none"}, "notes_on_the_results": {"notes": ["The gap of these bands, 0.52 eV, is well under HSE06's with spin–orbit coupling, 1.18, so a light band's mass is probably too light."], "on_the_method": {"known_error": "These bands' gap is far from HSE06's, which our tests don't cover, and a light band's mass can then be off by a factor of two or more."}}, "run_times": {"this_property": ["r²SCAN single point with band energies, 6 runs (16 atoms, 72 k-points): from 18 s (bands at 36 k-points) to 47 s (bands at 320 k-points) on 16 vCPUs (AMD EPYC), summing to 3.1 min.", "BoltzTraP2, band interpolation and Boltzmann transport (16 atoms, 5 bands, 365 irreducible k-points): 13 s on 4 vCPUs (AMD EPYC).", "Together these used 50 vCPU-minutes."]}}